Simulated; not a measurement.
{"formula": "Sc2Cu2Sn", "space_group": "P4/mbm", "property": "Bader charges", "method": {"name": "r²SCAN, with Bader's analysis of the density", "program": "our DFT code", "known_error": "In our tests on over 100 crystals, our DFT code's and VASP's mean charges of an element differed by 0.01 e in the median, and by about 0.3 e at most, in perchlorates, where our DFT code's match a calculation with all the electrons."}, "notes": ["A Bader charge is not an oxidation state: in a salt it's usually smaller, and in an alloy it also counts how the atoms share the space.", "Our own script averages the atoms' charges, and gives any maximum of the density on a bond between two like atoms of a non-metal or metalloid to those atoms.", "Electrons between the atoms, as in an electride, count as an atom's unless the density has a maximum there.", "The values leave out spin–orbit coupling."], "values": {"mean_charges_e": {"Sc": 1.53, "Cu": -1.14, "Sn": -0.77}, "mean_basin_volumes_Å3": {"Sc": 11.5, "Cu": 19.4, "Sn": 27.4}}, "structure": {"cell": {"a": 7.109, "c": 3.53}, "sites": [["Sc", "4g", 0.1671, 0.6671, 0], ["Cu", "4h", 0.3767, 0.8767, 0.5], ["Sn", "2b", 0, 0, 0.5]], "relaxed_in": "r²SCAN", "starting_structure": "a calculated one from the Open Quantum Materials Database"}, "ground_state": {"method": "r²SCAN", "program": "our DFT code", "energy_above_hull_meV_per_atom": 25, "magnetic_order": "none"}, "run_times": {"this_property": ["Our DFT code, r²SCAN single point with Bader charges (10 atoms, 504 k-points): 29 s on 4 vCPUs (AMD EPYC)."]}}